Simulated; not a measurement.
{"formula": "Zr2Ni2Si3", "space_group": "Cmcm", "property": "Bader charges", "method": {"name": "r²SCAN, with Bader's analysis of the density", "program": "our DFT code", "known_error": "In our tests on over 100 crystals, our DFT code's and VASP's mean charges of an element differed by 0.01 e in the median, and by about 0.3 e at most, in perchlorates, where our DFT code's match a calculation with all the electrons."}, "notes": ["Sites are numbered by element in the order of the structure's list, and are given only where an element's atoms differ by 0.05 e or more.", "A Bader charge is not an oxidation state: in a salt it's usually smaller, and in an alloy it also counts how the atoms share the space.", "Our own script averages the atoms' charges, and gives any maximum of the density on a bond between two like atoms of a non-metal or metalloid to those atoms.", "Electrons between the atoms, as in an electride, count as an atom's unless the density has a maximum there."], "values": {"mean_charges_e": {"Zr": 1.56, "Ni": -0.57, "Si": -0.66}, "charges_of_unlike_sites_e": {"Zr1": 1.52, "Zr2": 1.6, "Si1": -0.24, "Si2": -0.86}, "mean_basin_volumes_Å3": {"Zr": 13.6, "Ni": 13.0, "Si": 16.4}}, "structure": {"cell": {"a": 3.863, "b": 16.564, "c": 6.412}, "sites": [["Zr", "4c", 0, 0.0517, 0.25], ["Zr", "4c", 0, 0.8447, 0.25], ["Ni", "8f", 0, 0.3063, 0.554], ["Si", "4c", 0, 0.2218, 0.25], ["Si", "8f", 0, 0.4347, 0.0627]], "relaxed_in": "r²SCAN", "starting_structure": "a calculated one from the Alexandria database"}, "ground_state": {"method": "r²SCAN", "program": "our DFT code", "energy_above_hull_meV_per_atom": 48, "magnetic_order": "none"}, "run_times": {"this_property": ["Our DFT code, r²SCAN single point with Bader charges (14 atoms, 450 k-points): 19 s on 16 vCPUs (AMD EPYC)."]}}